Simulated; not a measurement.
{"formula": "CrOCl", "space_group": "Pmmn", "property": "the band gap in LAK, TASK, mTASK or HLE17, semilocal stand-ins for a hybrid", "method": {"name": "a meta-GGA made for gaps, starting from the crystal as relaxed in r²SCAN+U+rVV10 (U = 1 eV on Cr)", "program": "VASP 6.6.1", "settings": {"functional": "mTASK"}, "run_in": "mTASK", "in_general": "Each meta-GGA is self-consistent on the ground state's structure and magnetic order, without spin–orbit coupling. Against measured gaps, our mean signed errors for s–p semiconductors and for insulators over 4.5 eV were: TASK +0.1 and −0.5 eV, mTASK +0.4 and +0.5, LAK −0.2 and −2.4, HLE17 −0.3 and −1.7, and r²SCAN −0.6 and −2.5. All were low for oxides with empty d shells, and TASK averaged −0.7 in oxides and fluorides. VASP gives the levels, and our own scripts find the band edges. Any check in GPAW calls Libxc through a wrapper of our own for LAK and HLE17, and makes some of its PAW files afresh."}, "structure": {"origin_choice": 2, "cell": {"a": 3.19, "b": 3.858, "c": 7.706}, "sites": [["Cr", "2a", 0.25, 0.25, 0.1091], ["O", "2b", 0.25, 0.75, 0.0538], ["Cl", "2b", 0.25, 0.75, 0.6713]], "relaxed_in": "r²SCAN+U+rVV10 (U = 1 eV on Cr)", "starting_structure": "a calculated one from the Materials Project"}, "values": {"band_gap_in_mTASK_in_eV": 1.5, "excess_of_the_least_direct_gap_over_the_band_gap_in_mTASK_in_eV": 0.12}, "notes_on_the_results": {"notes": ["Band gap in mTASK, by VASP, on the structure and in the magnetic order that r²SCAN+U+rVV10 gave: 1.50 eV, indirect, from the zone-boundary point k = (0, 0, 0.5) to a point near k = (0.32, 0, 0.5). Both edges belong to the majority spin. The least direct gap within one spin is 1.62 eV, at the zone-boundary point k = (0, 0, 0.5). Here k is in the reciprocal axes of the conventional cell.", "Band gap in r²SCAN+U+rVV10 itself, by our DFT code in the ground state: 1.87 eV, indirect, from the zone-boundary point k = (0, 0, 0.5) to a point near k = (0.3, 0, 0.5).", "Moments within atomic spheres in mTASK: Cr 2.62 μB (r²SCAN+U+rVV10 has 2.46)."]}, "run_times": {"this_calculation": ["VASP, mTASK ground state and band-edge search, including its r²SCAN start (6 atoms, 100 k-points, spin-polarised): 4.1 min on 16 vCPUs (AMD EPYC)."]}}